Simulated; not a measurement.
{"step": "AlH(CH3)* → Al(CH3)* + H*", "face": "CoAl(110)", "about": "Part of a network of reactions for the thermal atomic layer deposition of CoAl on itself. The slab was cut from the crystal at rev-vdW-DF2's lattice (a = 2.839 Å), and is 6.2 Å thick, with its lowest 50% of atoms held and Al and Co outermost. It's the face that NiAl and RhAl have lowest in rev-vdW-DF2, and its surface energy is 5% above that of CoAl's own lowest, (210), at the middle of the film's range of chemical potentials. In rev-vdW-DF2's tests of this slab with Cl, CO and an adatom, a finer k-mesh than the energies' moved an energy of adsorption by up to 0.02 eV (0.8%), a wider cell (where the site was the same) by 0.006 eV (0.3%), and more held layers by 0.04 eV (1.9%), where the percentages are of those energies' mean size. The clean slab has no moment in rev-vdW-DF2, but r²SCAN+rVV10 has a magnetic state that is 41 meV an atom lower, which isn't used.", "method": "Plane-wave PAW DFT in our DFT code. rev-vdW-DF2 made the structures and vibrations, from starts that learned potentials proposed, and r²SCAN+rVV10, optB88-vdW and RPBE are single points on those structures. optB88-vdW is close kin to rev-vdW-DF2, so their agreement shows little, and RPBE has no dispersion, so it binds large fragments too weakly. A star marks what is adsorbed. Each fragment is alone in its cell on a clean face, where a film that grows is crowded and rough. Energies are electronic, with no zero-point energy unless they say so. The slab is Al32Co32, with its lowest 32 atoms held, in a cell of 0.91 nm² by 22.5 Å, with a dipole correction. Its k-mesh is 2×2 shifted for structures and 3×3 shifted for energies, which are extrapolated from a Gaussian smearing of 0.2 eV. Each energy had a search for lower electronic states. rev-vdW-DF2's also tested for a magnet, and the other methods have spin only where it found one. Wavenumbers are with the slab held still, so by the reduced mass the stretch of a bond to one of its atoms is too low, by up to about half where that atom is much the lighter. Reactants and products are each at their lowest found, and apart, from runs that aren't among those timed here. Atoms count as bonded within 1.22 times the sum of their covalent radii plus 0.1 Å, and hollows of different stacking aren't told apart.", "search": "The learned potential PET-MAD began 18 scans and 40 guesses with the bonds half made, and refined the lowest, which it also tried at 24 other places. Another learned potential climbed from 32 copies of the lowest tops. DFT tried 1 of the lowest paths, and a lower one may exist. Moves between sites and conformers are taken to be faster than the step. One calculator jumped between all these structures, which is the likely cause of any warning on its trajectory's energy.", "known_errors": ["Against 15 barriers of small molecules on Ru, Rh, Ir and NiAl, derived from measurements (three are those of functionals that match molecular beams, one of them RPBE), the mean absolute error was 0.41 eV (46% of the mean size) in rev-vdW-DF2, 0.50 (55%) in r²SCAN+rVV10, 0.35 (39%) in optB88-vdW and 0.16 (18%) in RPBE. On average rev-vdW-DF2 put the 7 from the gas 0.56 eV (77%) too low, the 5 splittings on the surface 0.29 eV (31%) too low and the 3 recombinations 0.28 eV (22%) too high. In rev-vdW-DF2, 29 differences between them of over 0.2 eV (0.87 on average) were 58% off, and 86% had the right sign. So rev-vdW-DF2 missed our pass mark (0.2 eV and 25%, with differences under 50% off and 85% right in sign). RPBE met it. Trends between faces are barely tested. No measured case had a halogen, a precursor or a large ligand, or was on Mo or a silicide.", "In all 26 whole reactions that were checked against tabulated enthalpies (of metal halides, carbonyls and RuO₄), all four methods put the way from the gaseous precursor to the film too far uphill, by a mean 1.6 to 1.9 eV a molecule (47% to 57% of the mean size). Their spread doesn't show this error, and how it's shared among the steps is unknown.", "A random 162 steps were searched again on PET-MAD alone, about three times as hard and from another seed. In rev-vdW-DF2 its top was over 0.1 eV lower (about 14% of a typical barrier) in 24, and that much higher in 11. Only 10 of the lower ones were converged saddles that lead to the products, and those were at most 0.5 eV lower.", "As a test of the program alone, VASP made r²SCAN+rVV10 single points on the same structures for 1099 steps of smaller fragments without spin. Its barriers differed from our DFT code's by a mean 0.004 eV (0.6% of their mean size), and by at most 0.03."], "outcome": "The top is a saddle that was converged on DFT's forces, with a negative curvature along its mode. DFT relaxations from its two sides gave the structures before and after it. Those could stop at 0.05 eV/Å, so either may be a shelf and no true minimum.", "top_above_the_reactants_eV": {"rev-vdW-DF2": 0.02, "r²SCAN+rVV10": 0.04, "optB88-vdW": 0.03, "RPBE": 0.03, "range": "0.02 eV, of values near zero (0.02 eV without RPBE)"}, "reaction_energy_eV": {"rev-vdW-DF2": -0.12, "r²SCAN+rVV10": -0.09, "optB88-vdW": -0.1, "RPBE": -0.11, "range": "0.03 eV, 29% of their mean size (0.03 eV without RPBE)", "signs": "agree"}, "rates": {"about": "By transition-state theory, at kT/h over the highest in free energy of the top and the two sides, with no tunnelling, diffusion or count of equivalent paths. Where two fragments meet, a constant is per site, and is to be multiplied by both coverages. The adsorbate's atoms vibrate harmonically on a rigid slab, with imaginary modes and those under 50 cm⁻¹ raised to that, which understates the entropy of what is loosely bound.", "°C": [200, 300, 400], "forward": "In every method its free energy only falls, so it's at the theory's ceiling of kT/h, about 1e13 per s.", "backward": {"rev-vdW-DF2_zero_point_change_to_the_top_eV": -0.03, "rev-vdW-DF2_prefactor_over_the_top_at_300_°C_per_s": "1.3e+13", "log10_rate_constant_per_s": {"rev-vdW-DF2": [11.5, 11.8, 12.1], "r²SCAN+rVV10": [11.8, 12.1, 12.3], "optB88-vdW": [11.7, 12.0, 12.2], "RPBE": [11.6, 12.0, 12.2], "range": [0.3, 0.3, 0.2], "range_without_RPBE": [0.3, 0.3, 0.2]}}}, "in_rev-vdW-DF2": {"apart": {"AlH(CH3)*": "Al to 2 Al and 2 Co; H to 1 Co", "Al(CH3)*": "Al to 2 Al and 2 Co", "H*": "H to 2 Co"}, "along_the_path": {"before": {"eV_against_the_top_on_the_structures_mesh": -0.02, "parting_Al1–H6_Å": 1.99, "bonded": "Al to 2 Al and 2 Co; H to 1 Co"}, "top": {"eV_against_the_top_on_the_structures_mesh": 0.0, "parting_Al1–H6_Å": 2.3, "bonded": "Al to 2 Al and 2 Co; H to 1 Co"}, "after": {"eV_against_the_top_on_the_structures_mesh": -0.15, "parting_Al1–H6_Å": 3.02, "bonded": "Al to 2 Al and 2 Co; H to 2 Co"}}, "at_the_top": {"bonds_to_the_slab_Å": {"Al1–Co(s)": [2.35, 2.38], "Al1–Al(s)": [2.78, 2.79], "H6–Co(s)": [1.53]}, "own_bonds_Å": {"Al1–C2": 1.95, "C2–H3": 1.1, "C2–H4": 1.1, "C2–H5": 1.1}, "bader_charge_e": 0.69, "bader_charges_e": {"Al1": 1.67, "C2": -0.74, "H3": 0.01, "H4": 0.01, "H5": 0.01, "H6": -0.29}, "work_function_eV": {"clean": 5.0, "with_it": 4.66}, "d_band_centre_of_the_bonded_atoms_when_clean_eV": -0.72, "largest_move_of_a_slab_atom_Å": 0.12, "wavenumbers_cm-1": "369i 47 58 87 155 171 196 250 620 643 652 1170 1392 1396 1753 2935 3009 3023", "structure_Å": "Al1 0.00 0.00 1.77; C2 0.04 0.09 3.72; H3 1.07 0.29 4.08; H4 -0.31 -0.84 4.18; H5 -0.60 0.91 4.08; H6 1.16 1.92 1.24; Al(s) -1.69 1.21 -0.09; Al(s) 1.70 -1.18 -0.08; Co(s) 0.85 1.21 -0.09; Co(s) -0.79 -1.11 -0.14"}}, "run_times": ["a search for a fragment's poses with the learned potential PET-MAD (70 atoms): 186 s on 16 vCPUs (AMD EPYC).", "a search for a step's saddles with the learned potential PET-MAD (70 atoms): 1,042 s on 16 vCPUs (AMD EPYC).", "rev-vdW-DF2 search for a saddle and its ends in our DFT code, with the learned potential PET-MAD choosing the steps (70 atoms): 180 s on 16 vCPUs (AMD EPYC).", "rev-vdW-DF2 relaxation of a slab in our DFT code (64 atoms): 17 s on 16 vCPUs (AMD EPYC).", "rev-vdW-DF2 single point on a slab in our DFT code, with a search for lower electronic states, 3 runs (64 to 70 atoms): 11 to 432 s each on 16 vCPUs (AMD EPYC).", "r²SCAN+rVV10 single point on a slab in our DFT code, with a search for lower electronic states, 2 runs (64 to 70 atoms): 62 to 99 s each on 16 vCPUs (AMD EPYC).", "optB88-vdW single point on a slab in our DFT code, with a search for lower electronic states, 2 runs (64 to 70 atoms): 23 to 40 s each on 16 vCPUs (AMD EPYC).", "RPBE single point on a slab in our DFT code, with a search for lower electronic states, 2 runs (64 to 70 atoms): 15 to 42 s each on 16 vCPUs (AMD EPYC).", "searches for saddles and their ends with a learned potential, and not DFT (70 atoms): 8 s on one shared H100.", "rev-vdW-DF2 force constants of an adsorbate by finite differences in our DFT code (70 atoms): 547 s on 16 vCPUs (AMD EPYC)."]}